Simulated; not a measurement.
{"formula": "C13H13NO2", "space_group": "P2_1", "property": "band gap under pressure", "method": {"name": "r²SCAN+rVV10, from cells of slightly less and more volume with the shape and atoms relaxed, at 0 K", "program": "dft", "known_error": "In our tests of r²SCAN on nine mostly stiff crystals without moments, the gap's dE/d ln V was on average 1.0 eV from the measured one and its dE/dP 7 meV per GPa, though a soft crystal's error per GPa can be many times that."}, "notes": ["Its molecules, chains or layers are only weakly bound to one another, so the modulus, and any slope per GPa, is rough.", "The remaining notes are on the crystal's structure and ground state.", "In a crystal of molecules, the gap in r²SCAN+rVV10 was typically 35 to 45% narrower than by G₀W₀ in our tests."], "caution": "Some of these results are doubtful; see the notes after them.", "structure": {"cell": {"a": 7.421, "b": 5.331, "c": 13.359, "beta": 94.79}, "sites": [["C", "2a", 0.009, 0, 0.106], ["C", "2a", 0.0164, 0.2946, 0.833], ["C", "2a", 0.1236, 0.6268, 0.1912], ["C", "2a", 0.1277, 0.4481, 0.6385], ["C", "2a", 0.154, 0.4523, 0.537], ["C", "2a", 0.1768, 0.0389, 0.0697], ["C", "2a", 0.2023, 0.2542, 0.6985], ["C", "2a", 0.2532, 0.2627, 0.4948], ["C", "2a", 0.2908, 0.6659, 0.1547], ["C", "2a", 0.3021, 0.0669, 0.6571], ["C", "2a", 0.3208, 0.8747, 0.0946], ["C", "2a", 0.3286, 0.0701, 0.5551], ["C", "2a", 0.3537, 0.0774, 0.3479], ["H", "2a", 0.0498, 0.595, 0.6708], ["H", "2a", 0.1008, 0.6308, 0.9128], ["H", "2a", 0.1019, 0.4676, 0.2392], ["H", "2a", 0.0968, 0.6008, 0.4889], ["H", "2a", 0.1977, 0.2023, 0.0239], ["H", "2a", 0.2859, 0.8997, 0.361], ["H", "2a", 0.3573, 0.9161, 0.7047], ["H", "2a", 0.3413, 0.1175, 0.2678], ["H", "2a", 0.4006, 0.5352, 0.1734], ["H", "2a", 0.4051, 0.9211, 0.5238], ["H", "2a", 0.4046, 0.3561, 0.8953], ["H", "2a", 0.4964, 0.0624, 0.3754], ["H", "2a", 0.5058, 0.0901, 0.0306], ["O", "2a", 0.1876, 0.2486, 0.8013], ["O", "2a", 0.2676, 0.2806, 0.3942], ["N", "2a", 0.4888, 0.9137, 0.0578]], "relaxed_in": "r²SCAN+rVV10", "starting_structure": "a measured one from the Crystallography Open Database"}, "values": {"gap_slope_with_pressure_meV_per_GPa": -80.2, "gap_slope_with_log_volume_eV": 0.97, "least_direct_gap_slope_with_log_volume_eV": 0.9, "hydrostatic_bulk_modulus_GPa": 12.0}, "ground_state": {"method": "r²SCAN+rVV10", "program": "dft", "energy_above_hull_meV_per_atom": 205, "band_gap_eV": 2.9, "magnetic_order": "none"}, "notes_on_the_results": {"notes": ["With 2% less and more volume (steps of 0.02 in ln V), and the shape and atoms relaxed, the pressure changes by +0.26 and −0.22 GPa, which is a bulk modulus of 12.0 GPa. Each 1% of volume changes a by 0.28%, b by 0.48% and c by 0.22%, and the angles too.", "The r²SCAN+rVV10 gap changes by −20 meV when squeezed and by +19 meV when stretched, so dE/d ln V is 0.97 eV and dE/dP is −80.2 meV per GPa.", "The least direct gap changes by −18 meV when squeezed and by +18 meV when stretched, so its dE/d ln V is 0.90 eV and its dE/dP is −75.1 meV per GPa.", "A slope of under 1 eV in the volume is within the method's error, so even its sign is unsure."]}, "run_times": {"this_property": ["r²SCAN+rVV10 relaxation in a fixed cell, 9 runs (58 atoms, 80 k-points): from 33 s (2 steps) to 3.1 min (9 steps) on 16 vCPUs (Intel Xeon), summing to 16 min.", "r²SCAN+rVV10 single point with band energies, 3 runs (58 atoms, 18 k-points, bands at 30 k-points): 12 to 26 s each on 16 vCPUs, summing to 57 s.", "Together these used 4.6 vCPU-hours."]}}